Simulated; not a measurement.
{"formula": "La3CoAlS7", "space_group": "P6_3", "property": "surface energy and band edges", "of": {"face": "(0 0 0 1)", "terminations": ["CoS (out of CoS4), with 3 La at 1.32 Å, 3 S at 1.69 Å, 4 S at 3.03 Å, Co at 3.14 Å, Al at 3.91 Å, 3 La at 4.37 Å, 3 S at 4.75 Å, CoS4 at 6.10 Å and Al at 6.96 Å beneath it as cut", "Al, with 3 S (out of CoS4) at 0.88 Å and 3 S at 2.21 Å beneath it as cut"]}, "method": {"name": "r²SCAN on a slab, with HSE06 for the band edges that are marked so", "program": "dft"}, "notes": ["The cut isn't flat, but goes round some atoms.", "The cut breaks 6.7 La–S (2.99 to 3.07 Å), 3.4 Co–S (2.45 Å) and 2.2 Al–S (2.22 Å) bonds per nm², besides 3.4 La–S (3.69 Å) contacts, for the two new faces together.", "The slab's two sides differ, so its energy and stress are their means, and any pair of numbers is in the order of the terminations.", "The slab is bare and stoichiometric. A learned potential (PET-OMat) chose its cut and starting positions, from which r²SCAN relaxed it, with its middle held.", "The remaining notes are on the crystal's structure and ground state.", "r²SCAN can choose the wrong magnetic order, or give one to a crystal that really has none."], "caution": "Some of these results are doubtful; see the notes after them.", "values": {"mean_surface_energy_J_per_m2": null, "ionisation_energy_eV": null, "electron_affinity_eV": null}, "structure": {"cell": {"a": 10.153, "c": 6.127}, "sites": [["La", "6c", 0.1438, 0.3742, 0], ["Co", "2a", 0, 0, 0.292], ["Al", "2b", "1/3", "2/3", 0.4225], ["S", "2b", "1/3", "2/3", 0.7845], ["S", "6c", 0.0891, 0.2271, 0.5612], ["S", "6c", 0.1003, 0.5792, 0.2786]], "relaxed_in": "r²SCAN", "starting_structure": "a calculated one from the Materials Project", "slab": {"atoms": 96, "thickness_A": 24.5, "surface_cell": {"a": 10.15, "b": 10.15, "gamma": 120.0}}}, "ground_state": {"method": "r²SCAN", "program": "dft", "energy_above_hull_meV_per_atom": 7, "magnetic_order": "antiferromagnetic"}, "notes_on_the_results": {"notes": ["Those differ slightly, which adds to the error of any difference between the runs, and can by itself fail a check.", "The slab, or the cell that it's set against, may not have kept the crystal's state of spins and orbitals, since the slab has under a quarter of that cell's gap. So its figures are unreliable, and none is given as a value.", "The remaining notes are on the crystal's structure and ground state.", "In its magnetic order, a distortion shifts atoms by up to 0.04 Å, which is averaged out in the structure that is given.", "Without a U, the gap in r²SCAN of a compound with moments on an open d shell can be several times too narrow."], "on_the_method": {"known_error": "None applies, since it gives no value."}}, "run_times": {"this_property": ["The learned potential PET-OMat, first guess at the structure, which DFT may not use (48 atoms): 9 s on 4 vCPUs (Intel Xeon).", "The learned potential PET-OMat, screening and relaxations of candidate slabs, 6 runs: from 8 s (at most 96 atoms) to 7.3 min (at most 200 atoms, 9 faces) on 16 vCPUs, summing to 18 min.", "r²SCAN single point (240 atoms, 4 k-points, spin-polarised, cell with vacuum): 12 min on 32 vCPUs (Intel Xeon).", "r²SCAN single point, 17 runs (spin-polarised): from 32 s (48 atoms, 3×3×3 k-mesh) to 13 min (144 atoms, 9 k-points, cell with vacuum) on 16 vCPUs (AMD EPYC), summing to 93 min.", "r²SCAN single point, out of memory (240 atoms, 16 k-points, spin-polarised, cell with vacuum): 14 s on 16 vCPUs (AMD EPYC).", "r²SCAN relaxation in a fixed cell, 5 runs (spin-polarised, cell with vacuum): from 3.0 min (96 atoms, 16 k-points, 2 steps) to 15 min (96 atoms, 6 k-points, 8 steps) on 16 vCPUs (AMD EPYC), summing to 32 min.", "r²SCAN relaxation in a fixed cell, 2 runs (144 atoms, 6 k-points, spin-polarised, cell with vacuum): 9.3 min (6 steps) and 10 min (8 steps) on 32 vCPUs (AMD EPYC).", "r²SCAN single point with band energies, 5 runs (spin-polarised): from 18 s (48 atoms, 9 k-points, bands at 1 k-point) to 22 min (144 atoms, 9 k-points, bands at 14 k-points, cell with vacuum) on 16 vCPUs (AMD EPYC), summing to 45 min.", "HSE06 single point with band energies (48 atoms, 9 k-points, bands at 1 k-point, spin-polarised): 84 s on 32 vCPUs (AMD EPYC).", "HSE06 single point, 2 runs (96 atoms, 4 k-points, spin-polarised, cell with vacuum): 18 to 24 min each on 32 vCPUs (Intel Xeon).", "HSE06 single point (48 atoms, 4 k-points, spin-polarised, cell with vacuum): 7.0 min on 16 vCPUs (AMD EPYC).", "r²SCAN single point, with its SCF unconverged (96 atoms, 9 k-points, spin-polarised, cell with vacuum): 33 min on 16 vCPUs (AMD EPYC).", "r²SCAN single point, with its SCF unconverged (96 atoms, 36 k-points, spin-polarised, cell with vacuum): 59 min on 32 vCPUs (Intel Xeon).", "r²SCAN single point, 2 runs (96 atoms, spin-polarised, cell with vacuum): 1.7 h (9 k-points) and 2.2 h (36 k-points) on 32 vCPUs.", "Together these used 257 vCPU-hours.", "These runs were for 5 cuts of its faces together."]}}